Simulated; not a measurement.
{"formula": "BaBr2", "space_group": "P-62m", "property": "Seebeck coefficient against doping and temperature", "of": {"carriers": "electrons"}, "method": {"name": "Boltzmann equation at a constant relaxation time, on HSE06's bands with spin–orbit coupling, as our own script fitted them to its levels and r²SCAN's", "program": "The DFT code and BoltzTraP2 26.3.1", "known_error": "In our only tests with gaps over 1 eV in r²SCAN, on three oxides and TiCoSb, whose gaps reach 2.2 eV, it fell short of all 14 measured coefficients, typically by a third."}, "notes": ["BoltzTraP2 interpolated the bands from 51 k-points that symmetry leaves distinct, and misses further points near the edges by about 2 meV.", "Each mass is that of one parabolic band with as many electrons and the same conductivity or Seebeck coefficient.", "The values without an axis are for grains of all orientations side by side.", "While one sign of carrier conducts, the coefficient depends on how the relaxation time changes with energy, and not on its length. The second set of values has scattering in proportion to the density of states, which in doped crystals missed measurements by more, nearly always falling short, and sometimes had the wrong sign.", "The highest power factor is sought among the dopings of 10¹⁷ to 10²¹ per cm³ that give the coefficient the carriers' own sign, and leave the Fermi level within 0.5 eV of the gap.", "Doping only moves the Fermi level in the static crystal's bands, which is crude at 10²¹ per cm³. Phonon drag and polarons are left out, and whether the crystal can be so doped or so heated isn't calculated.", "The remaining notes are on the crystal's structure and ground state.", "The gap of a halide in r²SCAN+rVV10 is typically 25 to 35% too narrow, by our tests."], "caution": "Some of these results are doubtful; see the notes after them.", "values": {"net_doping_per_cm3": [1e+18, 1e+19, 1e+20, 1e+21], "seebeck_coefficient_microvolt_per_K": {"300 K": [-413, -222, -75, null], "600 K": [-506, -310, -134, null], "900 K": [-560, -363, -178, null]}, "seebeck_coefficient_with_scattering_by_density_of_states_microvolt_per_K": {"300 K": [-362, -176, -49, null], "600 K": [-454, -260, -95, null], "900 K": [-508, -312, -132, null]}, "seebeck_coefficient_by_axis_microvolt_per_K": {"a": {"300 K": [-413, -222, -74, null], "600 K": [-504, -308, -132, null], "900 K": [-558, -361, -176, null]}, "c": {"300 K": [-413, -222, -77, null], "600 K": [-508, -312, -137, null], "900 K": [-563, -366, -181, null]}}, "conductivity_over_relaxation_time_1e18_per_ohm_m_s": {"300 K": [0.051, 0.51, 4.9, null], "600 K": [0.049, 0.49, 4.8, null], "900 K": [0.048, 0.48, 4.6, null]}, "conductivity_over_relaxation_time_by_axis_1e18_per_ohm_m_s": {"a": {"300 K": [0.048, 0.47, 4.5, null], "600 K": [0.046, 0.45, 4.4, null], "900 K": [0.044, 0.44, 4.2, null]}, "c": {"300 K": [0.059, 0.58, 5.6, null], "600 K": [0.057, 0.57, 5.6, null], "900 K": [0.056, 0.56, 5.5, null]}}, "fermi_level_above_the_conduction_band_bottom_eV": {"300 K": [-0.06, 0.01, 0.14, null], "600 K": [-0.17, -0.05, 0.12, null], "900 K": [-0.31, -0.13, 0.09, null]}, "conductivity_mass_in_electron_masses": {"300 K": [0.55, 0.55, 0.58, null], "600 K": [0.57, 0.57, 0.59, null], "900 K": [0.59, 0.59, 0.61, null]}, "seebeck_mass_in_electron_masses": {"300 K": [0.53, 0.54, 0.56, null], "600 K": [0.55, 0.55, 0.56, null], "900 K": [0.56, 0.56, 0.57, null]}, "highest_power_factor_over_relaxation_time_1e10_W_per_m_K2_s": {"300 K": 3.0, "600 K": 8.5, "900 K": 15}, "doping_at_that_power_factor_per_cm3": {"300 K": 4e+19, "600 K": 1e+20, "900 K": 2e+20}, "seebeck_coefficient_at_that_power_factor_microvolt_per_K": {"300 K": -126, "600 K": -132, "900 K": -136}, "gap_of_these_bands_eV": 4.72}, "structure": {"cell": {"a": 8.482, "c": 4.826}, "sites": [["Ba", "1a", 0, 0, 0], ["Ba", "2d", "1/3", "2/3", 0.5], ["Br", "3f", 0.4093, 0, 0], ["Br", "3g", 0.7435, 0, 0.5]], "relaxed_in": "r²SCAN+rVV10", "starting_structure": "a calculated one from the Materials Cloud three-dimensional crystals database, as copied in the data set Massive Atomic Diversity"}, "ground_state": {"method": "r²SCAN+rVV10", "program": "dft", "energy_above_hull_meV_per_atom": 0, "magnetic_order": "none"}, "notes_on_the_results": {"notes": ["The bands are r²SCAN's, corrected by a fit to HSE06's own levels at 39 k-points. Near the edges the fit misses a point that is left out of it by about 2 meV, on average.", "The bands have a gap of 4.72 eV, against a gap of 4.14 eV in r²SCAN with spin–orbit coupling.", "Within 0.3 eV of their bottom, the conduction bands have minima at Γ (one valley).", "A null Seebeck coefficient at one doping is where the Fermi level would lie over 0.5 eV beyond the gap, which wasn't calculated."]}, "run_times": {"this_property": ["r²SCAN single point, 2 runs (9 atoms): 7 s (45 k-points) and 13 s (200 k-points) on 4 vCPUs (AMD EPYC).", "r²SCAN single point with band energies, 2 runs (9 atoms, 45 k-points): 8 s (bands at 3 k-points) and 17 s (bands at 49 k-points) on 4 vCPUs (AMD EPYC).", "r²SCAN+SOC single point with band energies, 3 runs (9 atoms, 45 k-points): from 7 s (bands at 9 k-points) to 21 s (bands at 44 k-points) on 16 vCPUs (AMD EPYC), summing to 45 s.", "r²SCAN+SOC single point with band energies, 2 runs (9 atoms, 45 k-points, bands at 3 k-points): 16 to 18 s each on 4 vCPUs (AMD EPYC).", "Gaussian-process model of a hybrid's correction to the bands, 3 runs: 1 to 2 s each on 4 vCPUs (AMD EPYC), summing to 4 s.", "HSE06+SOC single point with band energies, 2 runs (9 atoms, 36 k-points, light settings): 3.1 min (bands at 12 k-points) and 4.5 min (bands at 18 k-points) on 16 vCPUs (AMD EPYC).", "BoltzTraP2, band interpolation and Boltzmann transport (9 atoms, 26 bands, 51 irreducible k-points): 8 s on 4 vCPUs (AMD EPYC).", "BoltzTraP2, band interpolation and search for valleys (9 atoms, 26 bands, 51 irreducible k-points): 2 s on 4 vCPUs (AMD EPYC).", "Together these used 2.3 vCPU-hours."]}}